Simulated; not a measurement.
{"material": "amorphous Zr₆₃Pd₃₇", "family": "amorphous metals", "design": {"base": "Zr", "second": "Pd", "second_percent": 37, "third": null, "third_percent": 0, "fourth": null, "fourth_percent": 0}, "nominal_atomic_percent": {"Pd": 37.0, "Zr": 63.0}, "method": "One cell of this glass, which learned potentials quenched from the melt and DFT then relaxed. One cell's values scatter about the glass's. So fast a quench leaves more disorder than a real glass has, and the composition may really crystallise or unmix. VASP then calculated the cells in r²SCAN at one k-point, without spin. A cell counts as relaxed if no force is over 0.15 eV/Å. For the moduli, our DFT code relaxed the atoms of this cell further, to a tolerance of 0.01 eV/Å, in r²SCAN at one k-point, at VASP's volume and with spin treated as in VASP. No atom moved by more than 0.06 Å. Our DFT code then relaxed the atoms again under each of six strains, at ±1%. A cell gives no moduli if an atom then moves by over 0.15 Å. One k-point is coarse for a metal, so a finer mesh could move the moduli either way. The moduli are Voigt's averages, an upper bound. Neighbours are counted within the mean of their solid-angle shells, and their means are over the atoms. The mean bond length averages each kind of bond's median. The formation energy is from the elements' crystals and molecules, whose runs had their own cutoff and k-meshes, with no correction.", "check_against_measurements": {"summary": "Against measurements on amorphous metals, this method's mean error, and its root-mean-square error in a change, were: density 3% high and 9% (31 cases); Young's modulus 9% low and 17% (58 cases, and 2 with no value). Over amorphous materials of all sorts, they were 1% high and 2% for 50 bond lengths, and 1% high and 13% for 53 coordination numbers. No formation energy or thermal conductivity was compared. Magnetisations were compared almost only for alloys rich in Fe, Co and Ni. The spins start parallel, so a dilute alloy can keep a moment here and really be no ferromagnet, as Co₄₅Y₅₅ did, with 0.12 T. Moduli for which DFT relaxed the atoms under strain, as here, weren't compared with measurements. In those that were, a learned potential proposed how the atoms shift, which relaxes them less fully, and so gives stiffer values. So this record's method is probably further below measured moduli, on average, than that comparison shows.", "properties": {"density": {"bar": "missed, with an error in a change of 9%, against a bar of 5.5% and 80% for predicting no change", "least_change_taken_as_resolved": "10%"}, "Young's modulus": {"bar": "unchecked", "least_change_taken_as_resolved": "22%"}}}, "atoms_in_the_cell": {"Pd": 37, "Zr": 63}, "density_g_per_cm3": 8.013, "youngs_modulus_gpa": 59.542, "mean_coordination": 12.14, "mean_bond_length_angstrom": 3.053, "formation_energy_ev_per_atom": -0.415, "bulk_modulus_gpa": 119.22, "shear_modulus_gpa": 21.013, "failures": [], "structure_from_the_learned_potential": {"cubic_cell_side_angstrom": 12.625, "positions_angstrom": {"Pd": [[5.504, 9.069, 8.551], [5.465, 10.992, 10.582], [9.667, 6.184, 3.069], [12.332, 7.012, 9.555], [8.58, 3.123, 10.51], [4.407, 7.931, 4.245], [10.09, 2.971, 6.837], [2.66, 0.614, 8.375], [1.587, 1.642, 5.582], [2.6, 7.476, 9.441], [3.668, 11.836, 5.573], [9.613, 9.881, 9.69], [7.555, 3.773, 0.583], [10.204, 9.631, 12.461], [8.525, 0.194, 7.222], [3.1, 10.382, 9.194], [7.938, 7.729, 9.064], [7.931, 5.902, 11.303], [0.628, 8.805, 6.201], [6.891, 11.31, 2.787], [6.305, 0.176, 5.346], [4.065, 5.601, 2.194], [1.208, 4.694, 9.79], [5.507, 2.635, 4.038], [9.81, 9.989, 2.524], [12.326, 1.626, 10.677], [2.594, 4.104, 6.251], [6.875, 7.202, 3.568], [3.977, 6.304, 7.135], [6.87, 1.379, 11.99], [0.592, 8.344, 3.345], [2.936, 10.6, 1.092], [4.737, 5.259, 4.707], [12.436, 0.447, 0.536], [11.175, 5.271, 7.64], [12.602, 12.457, 8.716], [2.121, 4.051, 1.01]], "Zr": [[12.431, 4.004, 5.421], [7.424, 1.39, 2.225], [6.903, 2.058, 8.418], [4.307, 1.821, 6.464], [0.686, 2.524, 8.056], [3.302, 5.54, 11.616], [7.078, 4.62, 3.066], [4.794, 2.875, 0.977], [10.004, 3.211, 3.172], [0.186, 10.577, 1.319], [10.138, 7.421, 10.977], [4.463, 0.217, 3.195], [10.3, 7.832, 7.591], [2.191, 6.448, 4.603], [11.485, 7.807, 1.374], [5.05, 12.163, 0.282], [10.235, 1.373, 8.957], [1.121, 6.187, 7.463], [10.719, 11.038, 7.423], [8.8, 11.7, 4.748], [9.056, 5.344, 5.629], [10.492, 0.097, 2.463], [9.667, 1.634, 12.453], [1.114, 12.482, 3.534], [1.848, 11.887, 11.0], [3.929, 8.855, 11.539], [11.611, 6.973, 4.936], [6.598, 7.272, 6.473], [11.247, 11.617, 11.027], [4.651, 1.055, 10.12], [9.986, 5.048, 0.468], [6.141, 4.354, 6.702], [2.323, 2.509, 11.092], [0.029, 2.286, 2.968], [5.428, 6.567, 9.603], [7.927, 12.179, 10.161], [2.335, 7.529, 1.378], [11.743, 10.457, 4.472], [2.864, 3.298, 3.574], [11.062, 4.235, 10.206], [12.353, 3.148, 0.236], [7.991, 2.313, 5.286], [0.185, 5.988, 12.109], [7.149, 8.969, 11.349], [3.748, 3.966, 8.735], [5.359, 11.775, 7.85], [5.787, 6.432, 0.278], [8.363, 5.116, 8.652], [1.228, 11.611, 6.522], [8.879, 8.62, 4.788], [7.839, 10.037, 7.438], [0.032, 5.256, 2.55], [8.374, 7.852, 1.358], [3.306, 8.893, 6.883], [2.358, 1.019, 1.078], [8.272, 11.35, 0.493], [5.495, 9.188, 1.782], [0.685, 8.911, 11.601], [2.664, 9.945, 3.792], [0.47, 9.523, 8.784], [11.314, 0.867, 5.509], [5.883, 3.849, 10.871], [5.884, 10.052, 5.048]]}}, "structure_relaxed_by_dft": {"cubic_cell_side_angstrom": 12.614, "positions_angstrom": {"Pd": [[5.137, 8.888, 8.204], [5.579, 10.908, 10.062], [9.668, 6.224, 3.151], [12.333, 7.057, 9.624], [8.263, 2.847, 10.365], [4.374, 7.813, 4.328], [10.274, 3.1, 6.744], [2.767, 0.969, 8.507], [1.609, 1.719, 5.588], [2.617, 7.576, 9.355], [3.586, 11.811, 5.22], [9.622, 9.946, 9.743], [7.627, 3.69, 0.586], [10.312, 9.594, 12.495], [8.423, 0.099, 7.254], [2.895, 10.417, 9.117], [7.785, 7.82, 9.208], [8.043, 5.682, 11.121], [0.175, 8.96, 6.391], [7.093, 10.472, 2.514], [6.263, 0.086, 5.436], [4.202, 5.722, 2.035], [1.01, 4.685, 9.72], [5.67, 2.475, 3.941], [9.956, 9.999, 2.601], [12.155, 1.834, 10.639], [2.654, 4.147, 6.233], [6.927, 7.118, 3.701], [3.948, 6.436, 7.042], [6.837, 1.257, 12.234], [0.758, 8.473, 3.579], [2.972, 10.57, 0.735], [4.851, 5.15, 4.609], [0.053, 0.616, 0.456], [11.256, 5.333, 7.721], [12.424, 12.553, 8.728], [2.113, 4.183, 1.062]], "Zr": [[12.525, 4.087, 5.476], [7.736, 1.309, 2.39], [6.442, 1.821, 8.457], [4.301, 1.868, 6.19], [0.535, 2.563, 8.09], [3.303, 5.733, 11.59], [7.192, 4.536, 3.098], [4.846, 2.862, 0.926], [10.139, 3.232, 3.345], [0.16, 10.658, 1.34], [10.098, 7.478, 10.963], [4.843, 0.037, 2.959], [10.099, 7.79, 7.685], [2.194, 6.263, 4.499], [11.595, 7.909, 1.576], [5.577, 11.529, 0.16], [10.044, 1.462, 8.79], [1.155, 6.268, 7.455], [10.643, 11.029, 7.361], [8.747, 11.742, 4.566], [9.064, 5.381, 5.648], [10.757, 0.278, 2.413], [9.601, 1.744, 12.409], [1.371, 12.479, 3.525], [1.703, 11.973, 10.915], [3.984, 8.98, 11.375], [11.646, 6.991, 5.019], [6.623, 7.226, 6.538], [11.212, 11.766, 11.112], [4.439, 0.875, 10.639], [9.922, 5.188, 0.57], [5.976, 4.324, 6.825], [2.135, 2.73, 11.309], [0.333, 2.322, 3.035], [5.398, 6.483, 9.556], [7.965, 12.16, 10.31], [2.186, 7.487, 1.374], [11.781, 10.589, 4.469], [3.116, 3.2, 3.4], [10.775, 4.295, 10.3], [12.13, 3.235, 0.437], [7.95, 2.358, 5.522], [0.171, 5.995, 12.117], [7.185, 9.065, 11.557], [3.61, 3.798, 8.735], [4.774, 11.694, 7.623], [6.105, 6.18, 0.214], [8.261, 4.985, 8.558], [1.316, 11.846, 6.711], [8.896, 8.723, 4.965], [7.62, 10.109, 7.551], [12.571, 5.281, 2.587], [8.363, 7.954, 1.548], [2.935, 8.983, 6.583], [2.686, 0.767, 0.94], [8.654, 11.501, 0.617], [5.276, 8.683, 1.72], [0.722, 8.996, 11.664], [2.927, 9.946, 3.324], [0.325, 9.585, 8.902], [11.33, 0.879, 5.513], [5.718, 3.777, 10.899], [5.889, 9.978, 4.942]]}}, "run_times": ["tight r²SCAN relaxation in our DFT code, 6 runs (100 atoms): 35 to 92 s each on 16 vCPUs (AMD EPYC).", "r²SCAN relaxations in our DFT code at a strain of each sign, 25 runs (100 atoms): 87 to 355 s each on 16 vCPUs (AMD EPYC, Intel Xeon)."]}